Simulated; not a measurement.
{"formula": "CuAmOTe", "space_group": "P4/nmm", "property": "magnetic ground state among collinear orders", "method": {"name": "r²SCAN", "program": "dft", "known_error": "On compounds of Ce, Yb and the actinides in our tests, it told rightly whether a magnet has a net moment or is an antiferromagnet in 29 of 41, and gave moments to 30 of 43 that have no magnetic order."}, "notes": ["The moments are spins alone, and a site's is that within a sphere whose radius is about 0.4 of its atom's shortest bond.", "The values with spin–orbit coupling rest on a further run, with no atom moved and the spins started along c. All the others leave it out.", "The polarisation is averaged over about 0.1 eV.", "Nearly all the compounds of Am from which the hull is built are copies of like elements' compounds, so a missing competing phase is likelier than usual.", "A partly filled 5f shell has several states in r²SCAN, and a calculation can end in one that is up to 0.1 eV per atom above the lowest, with another gap and another ranking of the magnetic orders. In our tests, r²SCAN's volumes for metals with moments on americium ran from 4 to 15% too large. In our tests against measurement, r²SCAN bound trivalent americium too weakly, by about 0.8 eV for each Am atom, and tetravalent by 0.4. So it can make americium divalent where it really isn't.", "The moments on americium are the spins alone, without the orbital moment. In trivalent americium, the usual kind, the orbital moment cancels the spin, so americium may really have no moment.", "r²SCAN can give a metal moments that are too large, or that the real one lacks, and can choose the wrong order."], "caution": "Some of these results are doubtful; see the notes after them.", "values": {"magnetic_order": "ferromagnetic", "kind_of_order_is_decided_in_this_method": true, "net_moment_μB_per_formula_unit": 6.07, "magnetisation_T": 0.9, "site_moments_μB": {"Cu": -0.04, "Am": 5.54, "O": -0.08, "Te": -0.05}, "spin_polarisation_at_fermi_level_percent": 70, "with_spin_orbit": {"sizes_of_spin_moments_μB": {"Am": 5.35}, "net_spin_moment_μB_per_formula_unit": 5.93}, "without_it_on_the_same_k_points": {"sizes_of_spin_moments_μB": {"Am": 5.55}, "net_spin_moment_μB_per_formula_unit": 6.09}, "list_of_orders": [{"order": "parallel spins", "energy_meV_per_magnetic_atom": 0}, {"order": "spins opposed in none of the Am–Am pairs at 3.69 Å and all at 7.82 Å", "energy_meV_per_magnetic_atom": 7.3}, {"order": "spins opposed in 1/4 of the Am–Am pairs at 3.69 Å and 3/4 at 7.82 Å", "energy_meV_per_magnetic_atom": 18.9}, {"order": "spins opposed in all of the Am–Am pairs at 3.69 Å and none at 7.82 Å", "energy_meV_per_magnetic_atom": 22}]}, "structure": {"origin_choice": 2, "cell": {"a": 4.049, "c": 9.613}, "sites": [["Cu", "2a", 0.75, 0.25, 0], ["Am", "2c", 0.25, 0.25, 0.3786], ["O", "2b", 0.75, 0.25, 0.5], ["Te", "2c", 0.25, 0.25, 0.825]], "relaxed_in": "r²SCAN", "starting_structure": "a guess, made by putting other elements into another crystal's structure, with its cell estimated from like compounds, by learned potentials and a fit to DFT's volumes"}, "ground_state": {"method": "r²SCAN", "program": "dft", "energy_above_hull_meV_per_atom": 10}, "notes_on_the_results": {"notes": ["By their coarse meshes of k-points, the list's energies can be several meV off.", "This is the lowest state found from 12 collinear starts. The list's distances and energies, per Am, are from rougher runs with fewer k-points, on the structure relaxed from parallel spins. With the full k-points, and relaxed only where that promised a gain, the best other state lies 8.0 meV per Am higher. The list leaves out further states, from +29 up.", "It isn't a half-metal: the minority spin has a gap of 1.95 eV, but the Fermi level lies 0.12 eV below it. DFT can miss strong correlation in the 5f bands of americium, so the real states at the Fermi level may be quite different.", "Spin–orbit coupling takes the ground state's density of states at the Fermi level from 0.53 to 0.72 per eV per atom. So large a change may come from a sharp peak, and is then unreliable."]}}